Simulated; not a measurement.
{"formula": "SrS2", "space_group": "I4/mcm", "property": "phonon spectrum", "method": {"name": "harmonic phonons by finite displacements in r²SCAN", "program": "Our DFT code for the forces and phonopy 4.13 for the interpolation, with our own scripts for the force constants and sums", "known_error": "In our tests of r²SCAN on insulators without moments, the highest optical frequency at Γ, without any longitudinal shift, was typically 1.3% from the measured one (91 crystals) and the entropy at 298 K 1.2% (62), with nine in ten within about 6 and 4%, but one soft polar mode was 30% too low."}, "notes": ["The force constants are from frozen waves at 10 distinct wavevectors, on a superlattice that is at least 15 Å across.", "The LO–TO splitting is from Born charges and ε∞ found by perturbation theory in our DFT code with r²SCAN.", "The sums over the modes are given whether or not the crystal survives to each temperature, and leave out anharmonicity and thermal expansion.", "An instability between the calculated wavevectors could be missed, as could a weak one to a uniform strain.", "The Debye temperature is that of a Debye spectrum with the same mean frequency, and can lie far from the usual one, which rests on the sound waves.", "The dispersion's lines are in the reciprocal axes of the conventional cell, and run from Γ up to the wave that doubles the primitive cell. A point with * is interpolated, which is least sure for the lowest branches, and can make a real mode imaginary. At ζ = 0 the longitudinal modes have their shift for that direction.", "Wavevectors q are in the reciprocal axes of the conventional cell.", "The remaining notes are on the crystal's structure and ground state.", "The measured crystal that matches it was made under high pressure, and may be only metastable at normal pressure.", "The gap in r²SCAN is typically 20 to 30% too narrow, by our tests."], "caution": "The crystal's structure or ground state is in some doubt; see the notes after the results.", "structure": {"cell": {"a": 6.128, "c": 7.683}, "sites": [["Sr", "4a", 0, 0, 0.25], ["S", "8h", 0.1218, 0.6218, 0]], "relaxed_in": "r²SCAN", "starting_structure": "a measured one from the Crystallography Open Database"}, "values": {"has_imaginary_modes": false, "highest_frequency_cm-1": 485, "optical_frequencies_at_gamma_cm-1": [87, 96, 96, 144, 144, 157, 160, 182, 198, 198, 210, 210, 252, 473, 485], "frequencies_at_zone_boundary_cm-1": {"q = (1/2, 1/2, 0)": [64, 86, 91, 94, 99, 110, 135, 136, 164, 171, 205, 206, 206, 206, 209, 219, 477, 478], "q = (1/2, 0, 1/2)": [83, 83, 94, 94, 128, 128, 138, 138, 165, 165, 188, 188, 207, 207, 218, 218, 479, 479], "q = (0, 0, 1)": [95, 95, 102, 110, 110, 134, 134, 137, 173, 185, 186, 190, 190, 199, 199, 244, 472, 484]}, "dispersion_cm-1": {"(ζ, 0, 0)": {"ζ = 0": [0, 0, 0, 87, 96, 96, 144, 157, 160, 162, 182, 198, 210, 210, 236, 252, 473, 485], "ζ = 1/4*": [38, 53, 65, 95, 96, 105, 142, 153, 157, 160, 194, 195, 208, 209, 221, 248, 475, 483], "ζ = 1/2": [72, 91, 95, 96, 111, 136, 138, 142, 148, 168, 186, 196, 204, 206, 218, 225, 479, 479], "ζ = 3/4*": [94, 96, 97, 110, 110, 133, 139, 139, 172, 178, 180, 187, 197, 201, 202, 237, 474, 482], "ζ = 1": [95, 95, 102, 110, 110, 134, 134, 137, 173, 185, 186, 190, 190, 199, 199, 244, 472, 484]}, "(ζ, ζ, 0)": {"ζ = 0": [0, 0, 0, 87, 96, 96, 144, 157, 160, 162, 182, 198, 210, 210, 236, 252, 473, 485], "ζ = 1/8*": [22, 27, 57, 95, 96, 96, 138, 157, 159, 160, 188, 198, 209, 210, 233, 247, 474, 484], "ζ = 1/4": [41, 53, 93, 96, 108, 112, 128, 145, 151, 165, 195, 202, 207, 209, 225, 236, 476, 482], "ζ = 3/8*": [57, 76, 92, 95, 106, 122, 132, 141, 147, 169, 201, 205, 206, 208, 214, 224, 477, 479], "ζ = 1/2": [64, 86, 91, 94, 99, 110, 135, 136, 164, 171, 205, 206, 206, 206, 209, 219, 477, 478]}, "(0, 0, ζ)": {"ζ = 0": [0, 0, 0, 87, 96, 96, 144, 144, 157, 182, 198, 198, 210, 210, 236, 252, 473, 485], "ζ = 1/4*": [30, 30, 56, 93, 99, 99, 144, 144, 154, 179, 196, 196, 209, 209, 234, 251, 473, 485], "ζ = 1/2": [59, 59, 103, 106, 106, 107, 141, 141, 148, 174, 192, 192, 207, 207, 226, 248, 473, 484], "ζ = 3/4*": [83, 83, 104, 111, 111, 137, 137, 141, 151, 173, 190, 190, 202, 202, 210, 245, 473, 484], "ζ = 1": [95, 95, 102, 110, 110, 134, 134, 137, 173, 185, 186, 190, 190, 199, 199, 244, 472, 484]}}, "density_of_states": {"bin_width_cm-1": 25, "percent_of_modes": [0, 1, 4, 15, 10, 15, 9, 13, 18, 4, 0, 0, 0, 0, 0, 0, 0, 0, 2, 10]}, "mean_frequency_cm-1": 188, "mean_frequency_by_element_cm-1": {"Sr": 117, "S": 223}, "debye_temperature_of_the_mean_frequency_K": 360, "widest_gap_cm-1": 220, "branch_groups": [{"branches": 16, "range_cm-1": [0, 252], "kinetic_energy_percent": {"S": 63, "Sr": 37}}, {"branches": 2, "range_cm-1": [472, 485], "kinetic_energy_percent": {"S": 100}}], "zero_point_energy_meV_per_atom": 34.9, "vibrational_free_energy_meV_per_atom": {"50 K": 34, "100 K": 31, "200 K": 13, "298 K": -16, "600 K": -145, "1000 K": -376}, "vibrational_entropy_J_per_K_mol_atoms": {"50 K": 3.0, "100 K": 10.6, "200 K": 23.4, "298 K": 32.2, "600 K": 48.9, "1000 K": 61.4}, "isochoric_heat_capacity_J_per_K_mol_atoms": {"50 K": 6.8, "100 K": 15.2, "200 K": 21.1, "298 K": 22.9, "600 K": 24.4, "1000 K": 24.7}, "isochoric_specific_heat_at_298_K_J_per_g_K": 0.453, "mean_on_site_force_constant_N_per_m": {"Sr": 79, "S": 122}, "rms_displacement_along_one_axis_at_298_K_Å": {"Sr": 0.097, "S": 0.101}, "rms_displacement_along_one_axis_at_0_K_Å": {"Sr": 0.043, "S": 0.055}, "rms_displacement_by_axis_at_298_K_Å": {"Sr": {"c": 0.091, "perpendicular to c": 0.1}, "S": {"c": 0.105, "perpendicular to c": 0.099}}}, "measured": ["Measured on SrS2 (C2/c): highest zone-centre phonon 474 cm⁻¹ (nanostructure, Raman)."], "ground_state": {"method": "r²SCAN", "program": "our DFT code", "energy_above_hull_meV_per_atom": 22, "magnetic_order": "none"}, "notes_on_the_results": {"notes": ["The optical frequencies at Γ are without the shift of the longitudinal modes, which takes none above the highest.", "The zone's boundary is listed only where a wave doubles the cell. The softest mode there has 87% of its kinetic energy on Sr and 13% on S, and moves the atoms mostly perpendicular to c. Sr moves furthest.", "The remaining notes are on the crystal's structure and ground state.", "Only estimates put some other structures of this formula higher, so one may still be lower. They rest partly on a stored DFT result in ABINIT's r²SCAN, shifted by a fit to the scale of our DFT code's r²SCAN, and partly on a structure that a learned potential relaxed, and DFT didn't."]}, "run_times": {"this_property": ["Our DFT code, r²SCAN single point, 5 runs (6 atoms, 256 k-points): 11 to 24 s each on 4 vCPUs (AMD EPYC), summing to 96 s.", "Our DFT code, r²SCAN single point, 28 runs: from 10 s (12 atoms, 128 k-points) to 30 s (24 atoms, 64 k-points) on 16 vCPUs (AMD EPYC), summing to 9.4 min.", "Our DFT code, r²SCAN DFPT permittivity and Born charges with their ground state (6 atoms, 5×5×5 k-mesh, further k-points of its own for the field's response): 20 s on 4 vCPUs (AMD EPYC).", "phonopy, phonon spectrum and thermal properties from given force constants (6 atoms): 3 s on 4 vCPUs (AMD EPYC).", "phonopy, phonon density of states from given force constants (6 atoms): 2 s on 4 vCPUs (AMD EPYC).", "phonopy, phonon dispersion from given force constants (6 atoms): 2 s on 4 vCPUs (AMD EPYC).", "Together these used 2.6 vCPU-hours."]}}